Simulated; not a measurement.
{"formula": "RhZnSn", "space_group": "P4/nmm", "property": "Bader charges", "method": {"name": "r²SCAN, with Bader's analysis of the density", "program": "our DFT code", "known_error": "In our tests on over 100 crystals, our DFT code's and VASP's mean charges of an element differed by 0.01 e in the median, and by about 0.3 e at most, in perchlorates, where our DFT code's match a calculation with all the electrons."}, "notes": ["A Bader charge is not an oxidation state: in a salt it's usually smaller, and in an alloy it also counts how the atoms share the space.", "Our own script averages the atoms' charges, and gives any maximum of the density on a bond between two like atoms of a non-metal or metalloid to those atoms.", "Electrons between the atoms, as in an electride, count as an atom's unless the density has a maximum there.", "The values leave out spin–orbit coupling."], "structure": {"origin_choice": 2, "cell": {"a": 3.636, "c": 7.626}, "sites": [["Rh", "2c", 0.25, 0.25, 0.2578], ["Zn", "2a", 0.75, 0.25, 0], ["Sn", "2c", 0.25, 0.25, 0.6295]], "relaxed_in": "r²SCAN", "starting_structure": "a calculated one from the Alexandria database"}, "values": {"mean_charges_e": {"Rh": -0.84, "Zn": 0.25, "Sn": 0.58}, "mean_basin_volumes_Å3": {"Rh": 18.8, "Zn": 13.2, "Sn": 18.4}}, "ground_state": {"method": "r²SCAN", "program": "our DFT code", "energy_above_hull_meV_per_atom": 78, "magnetic_order": "none"}, "run_times": {"this_property": ["Our DFT code, r²SCAN single point with Bader charges (6 atoms, 968 k-points): 22 s on 4 vCPUs (AMD EPYC)."]}}